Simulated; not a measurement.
{"title": "The binding of Ti–H pairs in Cu", "host": {"structure": "face-centred cubic", "space_group": "Fm-3m (225)", "sites_in_the_supercell": 108, "its_shortest_side_Å": 10.7}, "method": "Plane-wave PAW DFT in VASP 6.6.1, at 0 K and with no zero-point energy, in one periodic supercell of the ideal crystal. The learned potential PET-MAD proposed starts, and r²SCAN relaxed them. PBEsol and RPBE are single points on those structures, scaled to each one's own volume, and might themselves prefer others. All three share r²SCAN's corrections for a denser k-mesh and for elastic images. Relaxations were at a fixed lattice, at 420 eV on a 2×2×2 shifted mesh. The pairs' began shaken, and any symmetry that they nearly ended with was then made exact. The guests' values are from final single points at 500 eV, on a 4×4×4 shifted mesh, with Gaussian smearing of 0.2 eV extrapolated to none. The denser mesh is 6×6×6 shifted, with r²SCAN's density held, so VASP warns of its stress and forces, which aren't used. The potential relaxed 33 placings of the pair, and r²SCAN 5 of those: the nearest few, and the potential's lowest. So a lower form, or a bound one further apart, can have been missed. Of the forms that the potential's lowest led to, 1 lay over 0.12 eV above r²SCAN's lowest at the relaxations' settings, and went no further. Sites are compared without the correction for images, with a replaced atom going to the bulk. Alone, Ti was relaxed with spin. No lone moment over 0.15 μB lasted, and the pairs ran without spin. A run with spin began with a few cycles of PBEsol+U, which aren't meant to converge, so that its moments started full. No value has a U.", "definitions": "A binding energy is the total energy of the two lone guests' cells, less that of the pair's cell and the perfect one, so it's positive where they attract. It's corrected for each cell's elastic energy with its periodic images, by point dipoles in an anisotropic continuum, from r²SCAN's stresses and stiffness in all three methods. Each guest is on the site that r²SCAN found lowest for it alone, of those listed as tried, and may shift in a pair. Only the lowest place of each sort is given, and another, such as a second kind of void, can lie within 0.03 eV. The host lacks only the atoms that the guests replace. No further vacancy, antisite or third guest takes part, and nothing precipitates, though any of those may lie far lower. Spins are collinear, with no spin–orbit coupling. A relaxation volume is that by which the free crystal would swell, and a moment is that in the atom's own sphere. A guest's neighbours are the host's atoms up to 0.35 Å beyond its nearest. A lone guest's offset of under 0.1 Å from its site may only be left from a shaken start.", "lab_check": "Pairs of a substitutional and an interstitial guest missed our mark against measurements. For O with Ti, V and Ta in Nb, r²SCAN binds too weakly by 0.19, 0.14 and 0.24 eV (27, 25 and 80%), so its mean error is 37% of their mean binding, where the mark was 30%. The signs and the order are right. Those measurements (Lauf and Altstetter, Acta Metall. 27, 1979) rest on a model of trapping in alloys of a few per cent. No other host, and no interstitial but O, was checked.", "known_errors": "The cell's size is probably the largest error. Going from 108 to 256 atoms moved r²SCAN's binding energy of the closest pair by 0.004 eV (2%) for Al–Al in Cu and 0.005 (10%) for Cu–Cu in Al, but by 0.08 (48%) for Ti–O in Al, whose greatest fell by 0.06 (60%). So one of under about 0.1 eV may be the cell's, even where the methods agree. Relaxing at the coarser settings can leave 0.02 eV, which is 20% of a weak binding of 0.1 eV. In five cases, denser meshes moved r²SCAN's by up to 0.024 eV (at most 14% of a case's largest), and the other two methods', with the shared correction, by up to 0.04 (at most 42%). In two, a higher cutoff with harder datasets moved them by up to 0.008 eV (5%). Those tests moved a lone guest's relaxation volume by up to 1.3 Å³ (20%). A harder search with the same potential, from another seed, found no lower pair in 6 of 6 cases. All these tests were in Al or Cu, but for one of the self-consistent mesh in Mo. Halving the smearing moves a binding energy by 0.005 eV on average (5% of a weak one), and by up to 0.025. No second code has repeated these values.", "host's_volume_per_atom_Å³": {"r²SCAN": 11.39, "PBEsol": 11.31, "RPBE": 12.41}, "lone_guests_in_r²SCAN": {"Ti": {"site": "in place of Cu", "neighbours_Å": "12 Cu at 2.57", "off_its_site_Å": 0.0, "Bader_charge": 1.39, "moment_μB": 0.0, "relaxation_volume_Å³": 5.2, "principal_elastic_dipoles_eV": [5.3, 5.3, 5.3]}, "H": {"site": "between the sites", "other_sites_tried_eV_above_it": {"off-centre in a vacancy of Cu": 0.87}, "neighbours_Å": "6 Cu at 1.83", "Bader_charge": -0.28, "relaxation_volume_Å³": 2.7, "principal_elastic_dipoles_eV": [2.7, 2.7, 2.7]}}, "pairs": [{"distance_Å": 1.87, "binding_energy_eV": {"r²SCAN": -0.024, "PBEsol": -0.104, "RPBE": 0.032}, "of_which_the_corrections_eV": {"for_images": 0.013, "to_the_densest_mesh": 0.007}, "r²SCAN": {"shared_neighbours": 3, "change_in_relaxation_volume_Å³": 1.6, "host's_largest_move_Å": 0.15, "Ti": {"neighbours_Å": "3 Cu at 2.55, 6 Cu at 2.58, 3 Cu at 2.68", "off_its_site_Å": 0.03, "Bader_charge": 1.41}, "H": {"neighbours_Å": "3 Cu at 1.63", "Bader_charge": -0.36}}}, {"distance_Å": 1.96, "binding_energy_eV": {"r²SCAN": 0.111, "PBEsol": 0.092, "RPBE": 0.137}, "of_which_the_corrections_eV": {"for_images": 0.007, "to_the_densest_mesh": 0.013}, "r²SCAN": {"shared_neighbours": 4, "change_in_relaxation_volume_Å³": 0.2, "host's_largest_move_Å": 0.09, "Ti": {"neighbours_Å": "4 Cu at 2.54, 4 Cu at 2.58, 4 Cu at 2.63", "off_its_site_Å": 0.06, "Bader_charge": 1.39}, "H": {"neighbours_Å": "1 Cu at 1.76, 4 Cu at 1.85", "Bader_charge": -0.36}}}, {"distance_Å": 3.15, "binding_energy_eV": {"r²SCAN": -0.105, "PBEsol": -0.098, "RPBE": -0.086}, "of_which_the_corrections_eV": {"for_images": 0.006, "to_the_densest_mesh": 0.007}, "r²SCAN": {"shared_neighbours": 3, "change_in_relaxation_volume_Å³": 0.0, "host's_largest_move_Å": 0.06, "Ti": {"neighbours_Å": "3 Cu at 2.54, 6 Cu at 2.57, 3 Cu at 2.61", "off_its_site_Å": 0.05, "Bader_charge": 1.38}, "H": {"neighbours_Å": "3 Cu at 1.83, 3 Cu at 1.84", "Bader_charge": -0.27}}}, {"distance_Å": 4.05, "binding_energy_eV": {"r²SCAN": 0.028, "PBEsol": 0.02, "RPBE": 0.034}, "of_which_the_corrections_eV": {"for_images": 0.006, "to_the_densest_mesh": 0.002}, "r²SCAN": {"shared_neighbours": 1, "change_in_relaxation_volume_Å³": 0.1, "host's_largest_move_Å": 0.05, "Ti": {"neighbours_Å": "6 Cu at 2.56, 4 Cu at 2.57, 2 Cu at 2.58", "off_its_site_Å": 0.02, "Bader_charge": 1.39}, "H": {"neighbours_Å": "1 Cu at 1.80, 1 Cu at 1.82, 2 Cu at 1.83, 2 Cu at 1.84", "Bader_charge": -0.29}}}], "greatest_binding_energy_of_these_eV": {"r²SCAN": 0.111, "PBEsol": 0.092, "RPBE": 0.137}, "the_methods'_agreement": {"r²SCAN's_lowest_form_within_0.15_Å_of_the_closest": "attracts in r²SCAN, PBEsol and RPBE", "each_method's_lowest_form": "attracts in r²SCAN, PBEsol and RPBE", "methods_that_prefer_another_form_than_r²SCAN's_by_over_0.02_eV": "none"}, "pairing_constant": {"about": "The number of pairs over the product of the lone guests' numbers, all three counted per host atom, in a dilute solution at equilibrium. It's summed over the listed forms that bind, each by its number of orientations, and has no vibrational or magnetic entropy, so it's good only to an order of magnitude at best. It's less sure where a lone guest rattles on its site, as F does in Cu, whose 24 orientations could as well count as one. The guests may not move fast enough to reach it.", "log10_at_100_°C": {"r²SCAN": 2.4, "PBEsol": 2.2, "RPBE": 2.7}, "log10_at_400_°C": {"r²SCAN": 1.9, "PBEsol": 1.8, "RPBE": 2.1}}, "atoms_near_r²SCAN's_lowest_pair_Å": "Ti 0.00 0.00 0.00; H 0.00 0.00 1.96; Cu 0.00 0.00 3.73; Cu 1.85 0.00 1.88; Cu -1.85 0.00 1.88; Cu 0.00 1.85 1.88; Cu 0.00 -1.85 1.88; Cu 1.83 0.00 -1.77; Cu -1.83 0.00 -1.77; Cu 0.00 1.83 -1.77; Cu 0.00 -1.83 -1.77; Cu 1.82 1.82 0.05; Cu -1.82 1.82 0.05; Cu 1.82 -1.82 0.05; Cu -1.82 -1.82 0.05; Cu 1.80 1.80 3.66; Cu -1.80 1.80 3.66; Cu 1.80 -1.80 3.66; Cu -1.80 -1.80 3.66", "run_times": ["a reference's energy against its size, by r²SCAN in VASP (1 atoms): 138 s on 32 vCPUs (AMD EPYC).", "a reference's energy against its size, by PBEsol in VASP (1 atoms): 50 s on 32 vCPUs (AMD EPYC).", "a reference's energy against its size, by RPBE in VASP (1 atoms): 55 s on 32 vCPUs (AMD EPYC).", "a relaxation by r²SCAN at the quick settings, in VASP, 12 runs (108 to 109 atoms): 539 to 2,195 s each on 32 vCPUs (AMD EPYC, Intel Xeon).", "the strained host, for its stiffness, by r²SCAN in VASP, 6 runs (1 atoms): 391 to 592 s each on 32 vCPUs (AMD EPYC).", "tests of the perfect cell for a distortion and a moment, by r²SCAN in VASP (108 atoms): 4,659 s on 32 vCPUs (AMD EPYC).", "a single point by r²SCAN at the final settings, and on a denser mesh with its density held, in VASP, 8 runs (108 to 109 atoms): 1,331 to 14,765 s each on 32 vCPUs (AMD EPYC).", "a search with the learned potential PET-MAD, 6 runs: 44 to 163 s each on 8 vCPUs (AMD EPYC, Intel Xeon).", "a single point by PBEsol at the final settings, in VASP, 7 runs (108 to 109 atoms): 366 to 2,597 s each on 32 vCPUs (AMD EPYC, Intel Xeon).", "a single point by RPBE at the final settings, in VASP, 7 runs (108 to 109 atoms): 449 to 1,985 s each on 32 vCPUs (AMD EPYC, Intel Xeon)."]}